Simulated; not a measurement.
{"title": "The residual resistivity of CuAl2 (θ phase) with Ag on sites of Al, 6.2 for each 100 of all its sites, which is 9% of its Al sites", "composition, at.%": {"Cu": 33.3, "Al": 60.5, "Ag": 6.2}, "the perfect crystal": "CuAl2 (θ phase), I4/mcm (140)", "series": ["The residual resistivity of CuAl2 (θ phase) with Ag on sites of Al", "The residual resistivity of CuAl2 (θ phase) with defects, about 6 for each 100 of all the crystal's sites", "The residual resistivity of aluminides with Ag on sites of Al, about 6 for each 100 of all the crystal's sites"], "method": "The Kubo–Greenwood formula, summed by our own script on the levels and velocities of plane-wave PAW DFT in VASP 6.6.1, in r²SCAN, PBEsol and LDA, all on structures that PBEsol relaxed at 400 eV on 2×2×2 k-points. Each method has one self-consistent run on each cell, on 8 other inequivalent k-points, at 400 eV, with a Gaussian smearing of 0.1 eV and the PBE PAW datasets Al, Cu and Ag. The runs have no spin, and no moments were tried. A periodic cell conducts perfectly by itself, so each one's conductivity, as a mean over directions, was summed with an added scattering rate η of 0.1 to 0.5 eV (a Lorentzian's half width), and fitted to 1/(ρ + aη) + cη. The result is the cells' mean ρ, and the extrapolation is our own. The atoms are at rest, so it leaves out phonons, as well as grain boundaries, surfaces, spin–orbit coupling and localisation beyond the cell.", "structures found by": "Three supercells of different shapes each had 70 Cu and 140 Al sites. In each, 13 random Al atoms were replaced by Ag. Each cell was shaken and relaxed on the learned potential PET-MAD, and PBEsol then relaxed its atoms and its cell. The disorder is frozen in, and wasn't annealed. We didn't calculate whether the crystal would hold so much, or would hold it in this form, so a real film may instead have other defects, clusters or a second phase.", "our tests": "We compared about 680 of our results with about 3 defects for each 100 sites, in PBEsol, with the dilute limit by another method and program, which they needn't match exactly. In hosts with ample carriers, about 530 defects with no spin gave a median of 0.99 times that limit, with four fifths between 0.78 and 1.22 times, and all between 0.3 and 2.5. Another 70 weak scatterers, whose limit is under 5 µΩ·cm, gave 0.8 to 2.3 times, and 34 that were run with spin 0.2 to 1.9. In semimetals and other hosts with few carriers, 46 gave 0.1 to 3.3 times. That leaves out the cases that we call unresolved and ten whose guests lay in another place, and no larger amount was compared. The functionals share these errors, so their spread is no bound on them.", "lab check": "This method narrowly passed its lab check on crystals. r²SCAN (or PBEsol, for three with moments) was off by a factor of 1.32 on average, where our limit for passing is 1.35, against the measured residual resistivities of 21 crystals with 2 to 26% of vacancies or solutes. It gave 0.6 to 1.3 times the measured value, but 3.5 times for one nitride whose perfect crystal is unstable. It put in the right order all ten pairs that differ only in amount, and whose measured values differ by over 20%. None had interstitials or exchanged atoms, and none was of NiAl, TiN, Ru, Mo, Rh or Ir.", "results": {"r²SCAN": {"the residual resistivity, in µΩ·cm": 18.6, "the same from each cell alone, µΩ·cm": [19.5, 17.6, 18.6], "the same from η of 0.2 to 0.6 eV, µΩ·cm": 19.5, "the same for the perfect crystal, which should give zero, µΩ·cm": 0.8, "states at the Fermi level, per eV and atom": 0.33, "the perfect crystal's states there": 0.29}, "PBEsol": {"the residual resistivity, in µΩ·cm": 16.9, "the same from each cell alone, µΩ·cm": [17.5, 16.5, 16.8], "the same from η of 0.2 to 0.6 eV, µΩ·cm": 17.8, "the same for the perfect crystal, which should give zero, µΩ·cm": 0.7, "states at the Fermi level, per eV and atom": 0.36, "the perfect crystal's states there": 0.31}, "LDA": {"the residual resistivity, in µΩ·cm": 16.4, "the same from each cell alone, µΩ·cm": [17.1, 16.1, 16.1], "the same from η of 0.2 to 0.6 eV, µΩ·cm": 17.3, "the same for the perfect crystal, which should give zero, µΩ·cm": 0.7, "states at the Fermi level, per eV and atom": 0.36, "the perfect crystal's states there": 0.31}}, "the methods' range, as % of their mean": 13, "the resistivity over the number of defects for each 100 of all the sites, µΩ·cm": {"r²SCAN": 3.0, "PBEsol": 2.7, "LDA": 2.6}, "each element's rough share of the states at the Fermi level within the atoms' spheres, in r²SCAN, %": {"Cu": 51, "Al": 39, "Ag": 9}, "the relaxed cells, in PBEsol": {"density, g/cm³": 5.06, "the perfect crystal's density, g/cm³": 4.49, "swelling over the perfect crystal with as many sites, % by volume (unsure by 0.5 points or more)": 0.1, "the largest principal strain of any cell against the perfect crystal, at equal volumes, % (unsure by up to 2 points)": 2.3, "rms move of the atoms from their sites, Å": 0.07, "shortest and typical distance from an atom of the first element to the nearest of the second, Å": {"Ag–Ag": [2.77, 3.68], "Ag–Cu": [2.61, 2.66], "Ag–Al": [2.63, 2.65], "Cu–Cu": [2.35, 2.37], "Cu–Al": [2.47, 2.53], "Al–Al": [2.68, 2.72]}}, "the first cell": {"vectors, Å": [[-12.09, -5.982, 4.69], [-6.09, 12.038, -4.708], [-3.054, -9.119, -11.986]], "atoms, Å": [["Al", -17.28, -2.08, -9.6], ["Al", -16.15, -5.11, -9.6], ["Al", -17.27, -4.0, -7.23], ["Al", -14.22, 0.88, -11.95], ["Al", -13.14, -2.15, -11.96], ["Al", -14.25, -1.02, -9.59], ["Al", -5.1, -8.14, -9.59], ["Al", -10.1, -1.01, -11.99], ["Al", -11.18, 1.96, -11.98], ["Al", -14.09, -5.01, -7.22], ["Al", -13.08, -10.02, -4.88], ["Al", -13.08, -8.14, -7.25], ["Al", -14.18, -7.0, -4.87], ["Al", -11.12, -2.07, -9.59], ["Al", -10.04, -7.05, -7.25], ["Al", -10.07, -5.15, -9.61], ["Al", -11.19, -4.04, -7.22], ["Al", -8.21, 0.93, -11.94], ["Al", -7.02, -3.98, -9.58], ["Al", -7.04, -2.11, -11.94], ["Al", -8.18, -0.99, -9.55], ["Al", -8.15, -5.12, -7.22], ["Al", -13.1, 2.0, -9.55], ["Al", -7.0, -8.14, -7.22], ["Al", -8.09, -7.05, -4.82], ["Al", -5.09, -2.08, -9.61], ["Al", -4.01, -7.01, -7.22], ["Al", -4.02, -5.12, -9.57], ["Al", -5.15, -3.97, -7.19], ["Al", -11.13, -8.16, -4.87], ["Al", -16.16, -0.96, -7.21], ["Al", -16.15, 0.9, -9.58], ["Al", -17.26, 2.02, -7.2], ["Al", -14.21, 0.91, -7.19], ["Al", -13.15, -2.15, -7.2], ["Al", -14.23, -0.98, -4.81], ["Al", -11.2, 3.94, -9.52], ["Al", -10.07, -0.97, -7.19], ["Al", -10.11, 0.93, -9.53], ["Al", -2.09, -5.11, -7.18], ["Al", -7.08, 2.01, -9.55], ["Al", -19.16, -2.07, -7.22], ["Al", -8.18, 5.05, -9.53], ["Al", -11.12, -2.06, -4.81], ["Al", -10.01, -7.04, -2.48], ["Al", -10.04, -5.17, -4.83], ["Al", -11.19, -4.04, -2.45], ["Al", -8.11, 0.96, -7.1], ["Al", -7.07, -3.96, -4.83], ["Al", -7.09, -2.06, -7.12], ["Al", -17.28, -2.06, -4.82], ["Al", -3.97, -0.98, -7.21], ["Al", -16.13, -5.08, -4.87], ["Al", -5.15, 2.01, -7.14], ["Al", -5.09, -2.09, -4.77], ["Al", -10.14, 5.03, -7.09], ["Al", -3.99, -5.09, -4.83], ["Al", -5.02, -3.98, -2.44], ["Al", -14.15, -5.03, -2.46], ["Al", -19.16, 2.05, -4.83], ["Al", -13.08, -8.12, -2.49], ["Al", -14.13, -6.97, -0.1], ["Al", -17.23, 3.93, -4.78], ["Al", -16.18, -0.96, -2.46], ["Al", -16.15, 0.94, -4.78], ["Al", -17.24, 2.08, -2.41], ["Al", -8.11, -5.09, -2.44], ["Al", -13.21, 1.91, -4.77], ["Al", -14.17, 5.02, -4.82], ["Al", -13.12, -2.08, -2.43], ["Al", -14.17, -0.91, -0.06], ["Al", -9.95, -0.97, -2.44], ["Al", -10.18, 1.07, -4.85], ["Al", -11.18, 2.04, -2.4], ["Al", -8.18, 6.94, -7.11], ["Al", -7.06, 3.95, -7.12], ["Al", -8.16, 5.04, -4.74], ["Al", -11.09, -2.02, -0.03], ["Al", -16.12, 5.1, -2.41], ["Al", -10.02, -5.11, -0.07], ["Al", -11.15, -3.94, 2.3], ["Al", -8.01, 0.97, -2.38], ["Al", -7.05, -3.92, -0.07], ["Al", -8.03, -0.99, -0.11], ["Al", -5.13, 3.99, -4.73], ["Al", -3.9, -0.94, -2.41], ["Al", -3.94, 0.96, -4.78], ["Al", -5.1, 2.06, -2.37], ["Al", -2.02, 1.0, -2.44], ["Al", -7.06, 8.07, -4.71], ["Al", -0.96, -2.06, -2.38], ["Al", -2.03, -0.98, 0.04], ["Al", -14.21, 7.0, -2.36], ["Al", -13.09, 2.06, -0.07], ["Al", -13.12, 3.97, -2.39], ["Al", -17.27, -4.01, -11.99], ["Al", -5.06, -2.07, -0.03], ["Al", -10.13, 5.04, -2.42], ["Al", -10.09, 6.96, -4.73], ["Al", -11.21, 8.09, -2.36], ["Al", -14.23, -5.12, -11.94], ["Al", -13.05, -10.02, -9.65], ["Al", -9.98, 0.94, -0.03], ["Al", -14.2, -7.03, -9.61], ["Al", -8.18, 6.95, -2.35], ["Al", -7.06, 3.95, -2.37], ["Al", -11.2, -4.06, -11.96], ["Al", -17.24, 4.01, 0.0], ["Al", -3.97, 5.13, -2.37], ["Al", -16.11, 0.99, -0.06], ["Al", -8.13, -1.08, -14.33], ["Al", -11.1, -8.14, -9.67], ["Al", -16.15, -1.0, -11.98], ["Al", -10.07, -11.15, -9.64], ["Al", -11.15, -10.03, -7.26], ["Al", -8.08, -5.06, -11.96], ["Al", -6.99, -10.08, -9.61], ["Al", -3.93, 0.95, 0.02], ["Al", -8.13, -7.05, -9.62], ["Al", -17.17, -8.08, -9.58], ["Al", -4.03, -7.05, -12.0], ["Al", -13.07, -2.01, 2.31], ["Al", -5.11, -4.01, -11.96], ["Al", -14.18, -11.15, -7.26], ["Al", -19.18, -3.99, -9.62], ["Al", -19.17, -2.1, -11.99], ["Al", -14.18, -12.98, -4.91], ["Cu", -18.26, -6.02, -8.44], ["Cu", -6.17, -0.03, -10.74], ["Cu", -15.26, -3.04, -10.79], ["Cu", -15.26, -3.03, -8.4], ["Cu", -12.22, -0.13, -13.14], ["Cu", -12.15, -0.07, -10.76], ["Cu", -15.11, -9.11, -6.06], ["Cu", -15.16, -9.05, -3.68], ["Cu", -12.09, -6.14, -8.42], ["Cu", -12.08, -6.13, -6.04], ["Cu", -9.11, -3.06, -10.78], ["Cu", -9.11, -3.06, -8.4], ["Cu", -9.07, -9.1, -6.06], ["Cu", -15.21, 2.91, -8.38], ["Cu", -6.08, -6.06, -8.4], ["Cu", -6.07, -6.05, -6.02], ["Cu", -18.22, -0.03, -8.4], ["Cu", -18.21, -0.01, -6.01], ["Cu", -15.25, -3.0, -6.02], ["Cu", -15.24, -3.0, -3.63], ["Cu", -12.2, -0.13, -8.39], ["Cu", -12.19, -0.12, -6.0], ["Cu", -9.15, 2.98, -10.74], ["Cu", -9.06, 3.02, -8.36], ["Cu", -12.09, -6.13, -3.66], ["Cu", -12.07, -6.11, -1.29], ["Cu", -9.14, -3.1, -6.02], ["Cu", -9.18, -3.12, -3.64], ["Cu", -6.09, -0.05, -8.37], ["Cu", -5.95, -0.08, -5.99], ["Cu", -6.01, -5.96, -3.65], ["Cu", -12.14, 6.14, -5.95], ["Cu", -3.06, -3.04, -5.99], ["Cu", -3.0, -3.03, -3.61], ["Cu", -6.13, 6.0, -8.31], ["Cu", -6.11, 6.02, -5.92], ["Cu", -15.24, 2.93, -5.98], ["Cu", -15.2, 3.05, -3.59], ["Cu", -15.22, -2.94, -1.26], ["Cu", -3.09, 3.07, -3.56], ["Cu", -12.07, -0.08, -3.61], ["Cu", -12.01, -0.04, -1.23], ["Cu", -9.09, 3.05, -5.97], ["Cu", -9.13, 3.0, -3.56], ["Cu", -12.06, -6.06, 1.11], ["Cu", -12.1, -5.98, 3.5], ["Cu", -9.15, -3.07, -1.24], ["Cu", -9.08, -3.0, 1.14], ["Cu", -5.9, -0.02, -3.59], ["Cu", -5.93, -0.02, -1.2], ["Cu", -9.09, 9.02, -5.92], ["Cu", -9.16, 8.99, -3.54], ["Cu", -15.2, 3.09, -1.2], ["Cu", -18.2, -6.07, -10.82], ["Cu", -12.2, 6.08, -3.56], ["Cu", -12.14, 6.03, -1.18], ["Cu", -12.09, 0.04, 1.14], ["Cu", -15.11, -9.14, -8.46], ["Cu", -9.16, 3.04, -1.2], ["Cu", -12.17, -6.12, -10.8], ["Cu", -6.09, 6.01, -3.54], ["Cu", -9.14, -3.09, -13.15], ["Cu", -12.13, -12.08, -8.47], ["Cu", -12.11, -12.07, -6.08], ["Cu", -9.04, -9.16, -10.81], ["Cu", -9.07, -9.1, -8.43], ["Cu", -3.02, 3.03, -1.18], ["Cu", -6.07, -6.07, -10.78], ["Cu", -9.11, 3.0, -15.51], ["Cu", -9.11, 3.02, -13.11], ["Ag", -16.0, -6.88, -7.26], ["Ag", -13.02, -3.91, -9.6], ["Ag", -10.01, 0.8, -14.31], ["Ag", -13.04, -3.93, -4.82], ["Ag", -11.21, 2.02, -7.21], ["Ag", -8.24, -0.8, -4.78], ["Ag", -13.14, 4.0, -7.15], ["Ag", -14.26, 0.86, -2.37], ["Ag", -12.99, -3.87, -0.12], ["Ag", -11.38, 3.83, -4.78], ["Ag", -6.96, 2.05, -4.78], ["Ag", -6.96, -2.17, -2.46], ["Ag", -6.9, 2.18, -0.02]]}, "run_times": ["relaxations with the learned potential PET-MAD, and not DFT, 4 runs (210 atoms): 30 to 43 s each on 4 vCPUs (AMD EPYC, Intel Xeon).", "PBEsol relaxation, in VASP, 4 runs (210 atoms): 405 to 4,762 s each on 32 vCPUs (AMD EPYC, Intel Xeon).", "r²SCAN single point with optical matrix elements, in VASP, 6 runs (210 atoms): 1,344 to 4,786 s each on 32 vCPUs (AMD EPYC, Intel Xeon).", "PBEsol single point with optical matrix elements, in VASP, 6 runs (210 atoms): 1,406 to 2,621 s each on 32 vCPUs (AMD EPYC, Intel Xeon).", "LDA single point with optical matrix elements, in VASP, 6 runs (210 atoms): 1,351 to 2,437 s each on 32 vCPUs (AMD EPYC, Intel Xeon)."]}